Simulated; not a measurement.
{"formula": "AgSbO3", "space_group": "C2/m", "property": "orbital make-up of the electronic states", "method": {"name": "r²SCAN, with Löwdin's projections of the states", "program": "our DFT code", "known_error": "In our tests on 61 crystals, our DFT code and VASP agreed within 0.05 eV on a centre and 1 point on a share nine times in ten, but another choice of orbitals often changes a share by 10 to 60% of itself, and typically moves a centre by 0.1 eV, or by 0.3 for an early metal's d and 0.7 for a metal's p."}, "notes": ["Our DFT code projects the states on free atoms' orbitals, made orthogonal by Löwdin's method, and our own script averages over energy, so counts and shares are approximate.", "A shell's centre is the mean energy of the middle 80% of its filled states, over all its element's atoms, and its marks are the means around their 10% and 90% points. Its count includes its share of the bonds, so a formally empty shell has one too.", "What a shell has below the lowest energy that is counted, as in the 2s bands of N, O and F, is left out, so its count can be short.", "Energies are from the valence-band top, and states are counted down to −12 eV, or −17 for Sb 5s. A shell may have gaps between its marks, so its centre is a mean and needn't be a level. Weight in a distant band can pull a mark far out, and the centre too.", "The shares of the highest filled and the lowest empty state are means over any states that are degenerate with them. Those within 0.3 eV can differ, since a flatter band nearby can outweigh that state.", "These states are calculated without spin–orbit coupling, which would split Sb 5p.", "The remaining notes are on the crystal's structure and ground state.", "r²SCAN puts Cu's and Ag's filled d levels too high, so such a compound's gap is typically 0.8 to 1.5 eV too narrow, and can close."], "caution": "Some of these results are doubtful; see the notes after them.", "structure": {"cell": {"a": 5.392, "b": 9.199, "c": 6.249, "beta": 114.16}, "sites": [["Ag", "4i", 0.2124, 0, 0.4089], ["Sb", "4g", 0, 0.3303, 0], ["O", "4i", 0.2931, 0, 0.8045], ["O", "8j", 0.2157, 0.3104, 0.8068]], "relaxed_in": "r²SCAN", "starting_structure": "a calculated one from the Open Quantum Materials Database"}, "values": {"filled_shells": {"Ag 4d": {"electrons_per_atom": 9.9, "centre_eV": -1.68, "lower_mark_eV": -3.5, "upper_mark_eV": -0.6}, "Sb 5s": {"electrons_per_atom": 0.7, "centre_eV": -9.05, "lower_mark_eV": -10.2, "upper_mark_eV": -7.2}, "Sb 5p": {"electrons_per_atom": 1.1, "centre_eV": -5.65, "lower_mark_eV": -6.6, "upper_mark_eV": -3.5}, "O 2p": {"electrons_per_atom": 5.0, "centre_eV": -3.71, "lower_mark_eV": -6.8, "upper_mark_eV": -1.3}}, "shares_within_0.3_eV_of_the_valence_band_top_percent": {"Ag 4d": 65, "O 2p": 32, "the rest": 2}, "shares_within_0.3_eV_of_the_conduction_band_bottom_percent": {"Sb 5s": 20, "O 2p": 14, "Ag 4d": 5, "the rest": 61}, "shares_of_the_highest_filled_state_percent": {"Ag 4d": 63, "O 2p": 35, "the rest": 2}, "shares_of_the_lowest_empty_state_percent": {"Sb 5s": 20, "O 2p": 10, "Ag 4d": 6, "the rest": 64}}, "ground_state": {"method": "r²SCAN", "program": "our DFT code", "energy_above_hull_meV_per_atom": 10, "magnetic_order": "none"}, "notes_on_the_results": {"notes": ["The rest of the states lies in shells that aren't named, such as most elements' outer s, or in no orbital, as between the atoms. At the conduction-band bottom it is so large that the named shells are a poor description. Most metals' empty p shells aren't projected on, so their neighbours' counts and shares take in part of that weight.", "The remaining notes are on the crystal's structure and ground state.", "The crystal lies 10 meV per atom above another structure of this formula, a measured one (COD 4336321) in space group Fd-3m."]}, "run_times": {"this_property": ["Our DFT code, r²SCAN single point with density of states (10 atoms, 245 k-points, 1,690-point k-mesh for the density of states): 17 s on 16 vCPUs (AMD EPYC)."]}}